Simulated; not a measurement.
{"formula": "AuIn", "space_group": "Cmcm", "property": "orbital make-up of the electronic states", "method": {"name": "r²SCAN, with Löwdin's projections of the states", "program": "our DFT code", "known_error": "In our tests on 61 crystals, our DFT code and VASP agreed within 0.05 eV on a centre and 1 point on a share nine times in ten, but another choice of orbitals often changes a share by 10 to 60% of itself, and typically moves a centre by 0.1 eV, or by 0.3 for an early metal's d and 0.7 for a metal's p."}, "notes": ["Our DFT code projects the states on free atoms' orbitals, made orthogonal by Löwdin's method, and our own script averages over energy, so counts and shares are approximate.", "A shell's centre is the mean energy of the middle 80% of its filled states, over all its element's atoms, and its marks are the means around their 10% and 90% points. Its count includes its share of the bonds, so a formally empty shell has one too.", "Energies are from the Fermi level, and states are counted down to −12 eV, or −17 for In 5s and In 5p. A shell may have gaps between its marks, so its centre is a mean and needn't be a level. Weight in a distant band can pull a mark far out, and the centre too.", "Densities of states are of both spins, and are converged to about 5%, except beside narrow peaks and in dips. Those at the Fermi level are averaged over about 0.1 eV, so beside a steep edge they take in its tail.", "The rest of the states lies in shells that aren't named, such as most elements' outer s, or in no orbital, as between the atoms. Most metals' empty p shells aren't projected on, so their neighbours' counts and shares take in part of that weight.", "These states are calculated without spin–orbit coupling, which would split Au 5d and In 5p."], "structure": {"cell": {"a": 3.661, "b": 10.693, "c": 4.298}, "sites": [["Au", "4c", 0, 0.0908, 0.25], ["In", "4c", 0, 0.3531, 0.25]], "relaxed_in": "r²SCAN", "starting_structure": "a calculated one from the Alexandria database"}, "values": {"filled_shells": {"Au 5d": {"electrons_per_atom": 9.6, "centre_eV": -4.91, "lower_mark_eV": -6.2, "upper_mark_eV": -3.6}, "In 5s": {"electrons_per_atom": 1.4, "centre_eV": -5.17, "lower_mark_eV": -8.6, "upper_mark_eV": -0.9}, "In 5p": {"electrons_per_atom": 2.0, "centre_eV": -3.89, "lower_mark_eV": -7.8, "upper_mark_eV": -0.6}}, "states_at_the_fermi_level_per_eV_per_atom": 0.28, "mean_states_per_eV_per_atom_in_ranges_from_the_fermi_level": {"−1.5 to 0 eV": 0.35, "−0.3 to 0 eV": 0.31, "0 to 0.3 eV": 0.26, "0 to 1.5 eV": 0.3}, "shares_at_the_fermi_level_percent": {"In 5p": 52, "In 5s": 19, "Au 5d": 12, "the rest": 17}, "states_at_the_fermi_level_per_eV_per_atom_of_its_element": {"Au 5d": 0.064, "In 5s": 0.11, "In 5p": 0.29}}, "ground_state": {"method": "r²SCAN", "program": "our DFT code", "energy_above_hull_meV_per_atom": 8, "magnetic_order": "none"}, "notes_on_the_results": {"notes": ["Within 1.5 eV of the Fermi level the density of states, per eV and atom and averaged over about 0.1 eV, is highest (0.39) at −1.25 eV. Within 1.5 eV of the Fermi level it is lowest (0.26) at +0.20 eV.", "The remaining notes are on the crystal's structure and ground state.", "The crystal's relaxation began in space group P2_1/m with 4 atoms in the primitive cell, and ended within 0.03 Å of the higher symmetry of space group Cmcm.", "The crystal lies 8 meV per atom above another structure of this formula, one from our own calculations in space group Cmcm too but with its atoms arranged differently."]}, "run_times": {"this_property": ["Our DFT code, r²SCAN single point with density of states (4 atoms, 560 k-points, 3,420-point k-mesh for the density of states): 16 s on 16 vCPUs (AMD EPYC)."]}}